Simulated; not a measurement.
{"formula": "Ag2InGaS4", "space_group": "I-4", "property": "point defect", "of": {"defect": "In on Ag's site", "site": ["Ag", "2a", 0, 0, 0]}, "method": {"name": "r²SCAN supercell at one k-point, searched from several starting structures in PBEsol, corrected for its size, and set against HSE06's band edges", "program": "VASP 6.6.1, with our DFT code for the band edges and the permittivity, and pydefect 0.10.1 for the correction", "known_error": "This sort of defect wasn't checked systematically, but donors' levels deeper than 0.1 eV were 0.4 eV from measured ones on average, and anion vacancies' 0.6 eV; formation energies were 0.5 eV off for Schottky and Frenkel pairs, nearly all in halides, and a like calculation of neutral oxygen vacancies was 0.8 eV off."}, "notes": ["Charges from +2 to 0 were calculated, in a supercell of 48 atoms whose images lie 10.7 Å apart. There, at one mean-value k-point, away from Γ, VASP relaxed twelve defect structures with PBEsol, and then, with r²SCAN, the best at each charge that the defect held. A relaxation stops, often at its first step in the second functional, once it is predicted to gain under 4 meV more in the first or 8 meV in the second, and that gain is counted. One that runs out of steps may have up to 50 meV left. The size correction (after Kumagai and Oba) uses a static permittivity of 9.3 to 9.5 by axis. Of two sites it is on the one that is lowest at a charge of +2, by 0.11 eV in PBEsol. Its other charges were started only there, and on another site its levels may differ.", "Only the nearest neighbours are listed, so longer bonds may be left out.", "The remaining notes are on the crystal's structure and ground state.", "r²SCAN puts Cu's and Ag's filled d levels too high, so such a compound's gap is typically 0.6 to 1.1 eV too narrow, and can close."], "caution": "Some of these results are doubtful; see the notes after them.", "structure": {"cell": {"a": 5.823, "c": 10.873}, "sites": [["Ag", "2a", 0, 0, 0], ["Ag", "2c", 0, 0.5, 0.25], ["In", "2b", 0, 0, 0.5], ["Ga", "2d", 0, 0.5, 0.75], ["S", "8g", 0.2244, 0.2653, 0.6316]], "relaxed_in": "r²SCAN", "starting_structure": "a calculated one from the Materials Project"}, "values": {"host_band_gap_eV": 1.83, "stable_charges": null, "transition_levels": [{"charges": "+2/+1", "above_valence_band_eV": null, "below_conduction_band_eV": null}, {"charges": "+1/0", "above_valence_band_eV": null, "below_conduction_band_eV": null}], "formation_energy_with_fermi_level_at_valence_band_top_eV": {"+2": -1.18, "+1": null, "0": 1.92}, "formation_energy_with_fermi_level_in_mid_gap_eV": null, "growth_for_these_energies": {"favours_the_defect": "most", "chemical_potentials_from_elements_at_0_K_eV": {"In": -0.93, "Ag": 0.0}, "in_equilibrium_with": ["elemental Ag", "solid AgInS₂ from the Materials Project", "solid AgIn₅S₈ from the Materials Project"]}, "opposite_growth": {"chemical_potentials_from_elements_at_0_K_eV": {"In": -2.06, "Ag": -0.17}, "in_equilibrium_with": ["solid AgInS₂ from the Materials Project", "solid AgS₂ (structure by analogy)", "solid Ag₂S from the Materials Project"], "adds_to_formation_energy_eV": 0.96}, "unpaired_electrons": {"+2": 0, "+1": 1, "0": 0}}, "ground_state": {"method": "r²SCAN", "program": "our DFT code", "energy_above_hull_meV_per_atom": 0, "magnetic_order": "none"}, "notes_on_the_results": {"notes": ["Aligned by the mean electrostatic potential, HSE06's valence-band top lies 0.48 eV below r²SCAN's, and its conduction-band bottom 0.20 eV above r²SCAN's, whose gap is 1.15 eV with the supercell's settings. Unless it is said below, a deep level stays put while those edges move, so its depth changes by that edge's shift.", "The charges' crossing (+2/0) lies 1.55 eV above the valence-band top.", "At a charge of +2, it has 4 S at 2.51 Å, where Ag had 4 S at 2.55 Å. At a charge of 0, it has 4 S at 2.80 to 2.85 Å, where Ag had 4 S at 2.55 Å, and lies 0.3 Å off the site. At a charge of +1 the defect has the localised electron. 36% of its orbital is on one In, with 42% in all on four S nearby. The In's 4 bonds to S, of 2.51 Å, lengthen by 0.14 Å.", "The following capture's numbers are only for information, and aren't settled, since the energy of one of its two charges isn't. At a charge of +1 the defect can capture a hole from the valence-band top, which frees 1.29 eV. The atoms then move, by 2.6 amu^½ Å in mass-weighted distance, and give 0.53 eV to phonons, so the emission peaks at 0.75 eV. Of that relaxation, 0.12 eV is the correction for the cell's size, mostly for the ions' polarisation beyond it. The motion and its forces are only those within the cell. By the forces that set off that motion, the phonons' mean energy is 31 meV, and so the Huang–Rhys factor is 17. That makes the band 0.30 eV wide at half its height in the cold, and 0.41 eV at 300 K. The two states' parabolas cross 0.27 eV up, which is the classical barrier to capture without light. Any error in HSE06's gap passes into these energies.", "No run was made at a negative charge, since the search stops where PBEsol shows no level of the defect's own for more electrons, so such a state isn't ruled out.", "At a charge of +1 the electron is loosely trapped. In our tests such ones came out up to 1.1 eV deeper than in HSE06, so that charge's energy and levels aren't settled. That charge may be the lowest in mid-gap, so the energy there isn't settled.", "These numbers aren't settled, and are only for information. The charges that came out stable are +2, +1 and 0. With the Fermi level at the valence-band top, the formation energy came out at 0.10 eV at a charge of +1. A localised carrier's energy is from an orbital of the distorted cell without it, and moves with its band edge from r²SCAN to HSE06. Counted from the valence-band top, the runs put the level (+2/+1) at 1.29 eV and the level (+1/0) at 1.82 eV. In mid-gap the formation energy came out at 0.65 eV.", "With the Fermi level less than 0.59 eV above the valence-band top its energy is below zero, so it would form until it had pushed the Fermi level back."]}, "run_times": {"this_property": ["Our DFT code, r²SCAN single point (8 atoms, 4×4×4 k-mesh): 6 s on 4 vCPUs (AMD EPYC).", "Our DFT code, HSE06 single point (8 atoms, 75 k-points): 30 s on 16 vCPUs (AMD EPYC).", "Our DFT code, r²SCAN single point with band energies (8 atoms, 5×5×5 k-mesh, bands at 4 k-points): 7 s on 4 vCPUs (AMD EPYC).", "Our DFT code, r²SCAN DFPT Γ-point phonons, permittivity and Born charges with their ground state (8 atoms, 128 k-points, 9×9×9 k-mesh for the density and further k-points of its own for the field's response): 80 s on 16 vCPUs (AMD EPYC).", "pydefect, finite-size charge corrections, 13 runs: 2 to 4 s each on 4 vCPUs, summing to 36 s.", "Its runs, timed or not, include those on the perfect crystal, and any on an element, but not those behind its hull of competing phases."]}}